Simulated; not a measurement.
{"formula": "Na2AgInF6", "space_group": "R3", "property": "band gap", "method": {"name": "HSE06, without phonons or spin–orbit coupling, but for the values that name the coupling", "program": "dft"}, "notes": ["Coordinates of k are in the reciprocal axes of the conventional cell."], "values": {"band_gap_eV": 4.08, "gap_type": "indirect, but nearly direct", "valence_top_at": "zone-boundary point k = (0, 0.5, 1)", "conduction_bottom_at": "Γ", "least_direct_gap_eV": 4.09, "least_direct_gap_at": "Γ", "band_gap_with_spin_orbit_eV": 3.98}, "structure": {"cell": {"a": 5.763, "c": 15.151}, "sites": [["Na", "3a", 0, 0, 0], ["Na", "3a", 0, 0, 0.4884], ["Ag", "3a", 0, 0, 0.2119], ["In", "3a", 0, 0, 0.6955], ["F", "9b", 0.0071, 0.3647, 0.4283], ["F", "9b", 0.0191, 0.7324, 0.6054]], "relaxed_in": "r²SCAN", "starting_structure": "a calculated one from the Alexandria database"}, "ground_state": {"method": "r²SCAN", "program": "dft", "energy_above_hull_meV_per_atom": 22, "band_gap_eV": 2.58, "magnetic_order": "none"}, "notes_on_the_results": {"notes": ["The gap with spin–orbit coupling is HSE06's, less the 0.10 eV that the coupling takes from the gap in r²SCAN on this structure."], "on_the_method": {"known_error": "In our tests on ten ionic halides to which it gave 4 to 6 eV, HSE06 was 1.1 to 2.6 eV narrower than the measured band gap."}}, "run_times": {"this_property": ["HSE06 single point (10 atoms, 4×4×4 k-mesh): 28 s on 16 vCPUs (Intel Xeon).", "r²SCAN+SOC single point with band energies (10 atoms, 4×4×4 k-mesh, with a search for the band edges over many further k-points): 15 s on 16 vCPUs (Intel Xeon).", "Together these used 11 vCPU-minutes.", "Of these, the runs added for a study of the band edges with spin–orbit coupling (methods run: r²SCAN+SOC) used 4.0 vCPU-minutes.", "A calculation may also rest on runs that weren't added for it."]}}